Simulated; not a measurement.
{"step": "acac* + HCOOH* → Hacac* + HCOO*", "abbreviations": {"Hacac": "acetylacetone (enol), C5H8O2", "acac": "acetylacetonate, C5H7O2"}, "face": "Ru(10-15)", "about": "Part of a network of reactions for the thermal atomic layer deposition of Ru on itself. The slab was cut from the crystal at rev-vdW-DF2's lattice (a = 2.711, c = 4.276 Å), and is 7.2 Å thick, with its lowest 50% of atoms held. It has narrow (0001) terraces, between steps of both close-packed sorts. In rev-vdW-DF2's tests of this slab with Cl, CO and an adatom, a finer k-mesh than the energies' moved an energy of adsorption by up to 0.01 eV (0.6%), a wider cell (where the site was the same) by 0.01 eV (0.6%), and more held layers by 0.13 eV (7.0%), where the percentages are of those energies' mean size.", "method": "Plane-wave PAW DFT in our DFT code. rev-vdW-DF2 made the structures and vibrations, from starts that learned potentials proposed, and r²SCAN+rVV10, optB88-vdW and RPBE are single points on those structures. optB88-vdW is close kin to rev-vdW-DF2, so their agreement shows little, and RPBE has no dispersion, so it binds large fragments too weakly. A star marks what is adsorbed. Each fragment is alone in its cell on a clean face, where a film that grows is crowded and rough. Energies are electronic, with no zero-point energy unless they say so. The slab is Ru100, with its lowest 50 atoms held, in a cell of 1.69 nm² by 25 Å, with a dipole correction. Its k-mesh is 2×2 shifted for structures and 2×2 shifted for energies, which are extrapolated from a Gaussian smearing of 0.2 eV. Each energy had a search for lower electronic states. rev-vdW-DF2's also tested for a magnet, and the other methods have spin only where it found one. Wavenumbers are with the slab held still, so by the reduced mass the stretch of a bond to one of its atoms is too low, by up to about half where that atom is much the lighter. Reactants and products are each at their lowest found, and apart, from runs that aren't among those timed here. Atoms count as bonded within 1.22 times the sum of their covalent radii plus 0.1 Å, and hollows of different stacking aren't told apart.", "search": "The learned potential PET-MAD began 18 scans and 40 guesses with the bonds half made, and refined the lowest, which it also tried at 24 other places. Another learned potential climbed from 32 copies of the lowest tops. DFT tried 4 of the lowest paths, and a lower one may exist. Moves between sites and conformers are taken to be faster than the step. One calculator jumped between all these structures, which is the likely cause of any warning on its trajectory's energy.", "known_errors": ["Against 15 barriers of small molecules on Ru, Rh, Ir and NiAl, derived from measurements (three are those of functionals that match molecular beams, one of them RPBE), the mean absolute error was 0.41 eV (46% of the mean size) in rev-vdW-DF2, 0.50 (55%) in r²SCAN+rVV10, 0.35 (39%) in optB88-vdW and 0.16 (18%) in RPBE. On average rev-vdW-DF2 put the 7 from the gas 0.56 eV (77%) too low, the 5 splittings on the surface 0.29 eV (31%) too low and the 3 recombinations 0.28 eV (22%) too high. In rev-vdW-DF2, 29 differences between them of over 0.2 eV (0.87 on average) were 58% off, and 86% had the right sign. So rev-vdW-DF2 missed our pass mark (0.2 eV and 25%, with differences under 50% off and 85% right in sign). RPBE met it. Trends between faces are barely tested. No measured case had a halogen, a precursor or a large ligand, or was on Mo or a silicide.", "A random 162 steps were searched again on PET-MAD alone, about three times as hard and from another seed. In rev-vdW-DF2 its top was over 0.1 eV lower (about 14% of a typical barrier) in 24, and that much higher in 11. Only 10 of the lower ones were converged saddles that lead to the products, and those were at most 0.5 eV lower.", "As a test of the program alone, VASP made r²SCAN+rVV10 single points on the same structures for 1099 steps of smaller fragments without spin. Its barriers differed from our DFT code's by a mean 0.004 eV (0.6% of their mean size), and by at most 0.03."], "outcome": "The top is a saddle that was converged on DFT's forces, with a negative curvature along its mode. DFT relaxations from its two sides gave the structures before and after it. Those could stop at 0.05 eV/Å, so either may be a shelf and no true minimum.", "top_above_the_reactants_eV": {"rev-vdW-DF2": 0.32, "r²SCAN+rVV10": 0.39, "optB88-vdW": 0.31, "RPBE": 0.61, "range": "0.30 eV, 74% of their mean size (0.08 eV without RPBE)"}, "reaction_energy_eV": {"rev-vdW-DF2": -0.64, "r²SCAN+rVV10": -0.66, "optB88-vdW": -0.69, "RPBE": -0.68, "range": "0.05 eV, 7% of their mean size (0.05 eV without RPBE)", "signs": "agree"}, "rates": {"about": "By transition-state theory, at kT/h over the highest in free energy of the top and the two sides, with no tunnelling, diffusion or count of equivalent paths. Where two fragments meet, a constant is per site, and is to be multiplied by both coverages. The adsorbate's atoms vibrate harmonically on a rigid slab, with imaginary modes and those under 50 cm⁻¹ raised to that, which understates the entropy of what is loosely bound.", "°C": [200, 300, 400], "forward": {"rev-vdW-DF2_zero_point_change_to_the_top_eV": -0.11, "rev-vdW-DF2_prefactor_over_the_top_at_300_°C_per_s": "1.9e+12", "log10_rate_constant_per_s": {"rev-vdW-DF2": [10.0, 10.4, 10.7], "r²SCAN+rVV10": [9.2, 9.8, 10.1], "optB88-vdW": [10.1, 10.5, 10.8], "RPBE": [6.9, 7.8, 8.5], "range": [3.2, 2.7, 2.3], "range_without_RPBE": [0.9, 0.7, 0.7]}}, "backward": {"rev-vdW-DF2_zero_point_change_to_the_top_eV": -0.15, "rev-vdW-DF2_prefactor_over_the_top_at_300_°C_per_s": "1.5e+12", "log10_rate_constant_per_s": {"rev-vdW-DF2": [3.5, 5.0, 6.1], "r²SCAN+rVV10": [2.5, 4.2, 5.4], "optB88-vdW": [3.2, 4.7, 5.9], "RPBE": [0.0, 2.1, 3.6], "range": [3.5, 2.9, 2.5], "range_without_RPBE": [1.0, 0.8, 0.7]}}}, "in_rev-vdW-DF2": {"apart": {"acac*": "O to 1 Ru (×2); C to 1 Ru (×2)", "HCOOH*": "O to 1 Ru (×2); C to 1 Ru", "Hacac*": "O to 1 Ru (×2); C to 1 Ru (×2)", "HCOO*": "O to 1 Ru (×2)"}, "along_the_path": {"before": {"eV_against_the_top_on_the_structures_mesh": -0.08, "parting_O18–H19_Å": 1.04, "forming_O14–H19_Å": 1.52, "bonded": "C to 1 Ru (×3); O to 1 Ru (×4)"}, "top": {"eV_against_the_top_on_the_structures_mesh": 0.0, "parting_O18–H19_Å": 1.27, "forming_O14–H19_Å": 1.18, "bonded": "C to 1 Ru (×4); O to 1 Ru (×4)"}, "after": {"eV_against_the_top_on_the_structures_mesh": -0.07, "parting_O18–H19_Å": 1.71, "forming_O14–H19_Å": 1.01, "bonded": "O to 1 Ru (×4); C to 1 Ru (×3)"}}, "at_the_top": {"bonds_to_the_slab_Å": {"C5–Ru(s)": [2.5], "O6–Ru(s)": [1.97], "C7–Ru(s)": [2.2], "C9–Ru(s)": [2.48], "O14–Ru(s)": [2.19], "O15–Ru(s)": [2.06], "C16–Ru(s)": [2.17], "O18–Ru(s)": [2.11]}, "own_bonds_Å": {"C1–C5": 1.51, "C5–O6": 1.34, "C5–C7": 1.44, "C7–C9": 1.42, "C9–C10": 1.5, "C9–O14": 1.36, "O15–C16": 1.3, "C16–O18": 1.38, "O14–H19": 1.18}, "bader_charge_e": -1.22, "bader_charges_e": {"C1": 0.03, "C5": 0.57, "O6": -1.02, "C7": -0.11, "C9": 0.51, "C10": 0.01, "O14": -1.11, "O15": -1.03, "C16": 1.11, "O18": -1.07}, "work_function_eV": {"clean": 4.87, "with_it": 4.66}, "d_band_centre_of_the_bonded_atoms_when_clean_eV": -1.38, "largest_move_of_a_slab_atom_Å": 0.13, "wavenumbers_cm-1": "700i 60 70 91 102 117 145 180 185 191 210 239 263 298 319 330 369 406 433 445 501 530 587 611 688 793 833 856 870 962 990 995 1004 1018 1112 1206 1234 1256 1276 1304 1347 1350 1353 1398 1407 1414 1424 1456 1556 2886 2925 2936 2939 2985 3031 3033 3058", "structure_Å": "C1 0.00 0.00 2.40; H2 0.09 -0.36 3.44; H3 -0.77 0.78 2.35; H4 -0.32 -0.85 1.78; C5 1.34 0.50 1.94; O6 2.30 -0.42 1.83; C7 1.66 1.89 2.10; H8 0.91 2.50 2.61; C9 2.86 2.57 1.74; C10 3.12 3.95 2.26; H11 3.73 3.87 3.18; H12 2.19 4.48 2.50; H13 3.70 4.56 1.54; O14 3.97 1.91 1.30; O15 8.19 1.34 2.12; C16 6.94 1.39 1.77; H17 6.27 0.53 1.98; O18 6.26 2.60 1.74; H19 5.03 2.34 1.55; Ru(s) 1.25 1.99 -0.07; Ru(s) 2.45 -0.49 -0.14; Ru(s) 3.74 1.74 -0.88; Ru(s) 8.26 1.11 0.08; Ru(s) 7.01 3.59 0.05"}}, "notes": ["Whatever has over nine atoms other than H is in a wider cell than the rest. Each energy is taken against its own cell's clean slab."], "run_times": ["a search for a fragment's poses with the learned potential PET-MAD (114 atoms): 1,001 s on 16 vCPUs (Intel Xeon).", "a search for a step's saddles with the learned potential PET-MAD (119 atoms): 1,283 s on 16 vCPUs (AMD EPYC).", "rev-vdW-DF2 search for a saddle and its ends in our DFT code, with the learned potential PET-MAD choosing the steps, 2 runs (119 atoms): 1,480 to 1,585 s each on 16 vCPUs (AMD EPYC, Intel Xeon).", "rev-vdW-DF2 relaxation of a slab in our DFT code (100 atoms): 60 s on 16 vCPUs (AMD EPYC).", "rev-vdW-DF2 single point on a slab in our DFT code, with a search for lower electronic states, 3 runs (100 to 119 atoms): 44 to 1,673 s each on 16 vCPUs (AMD EPYC, Intel Xeon).", "r²SCAN+rVV10 single point on a slab in our DFT code, with a search for lower electronic states, 2 runs (100 to 119 atoms): 226 to 358 s each on 16 vCPUs (AMD EPYC).", "optB88-vdW single point on a slab in our DFT code, with a search for lower electronic states, 2 runs (100 to 119 atoms): 54 to 91 s each on 16 vCPUs (AMD EPYC).", "RPBE single point on a slab in our DFT code, with a search for lower electronic states, 2 runs (100 to 119 atoms): 59 to 66 s each on 16 vCPUs (AMD EPYC, Intel Xeon).", "searches for saddles and their ends with a learned potential, and not DFT (119 atoms): 30 s on one shared H100.", "rev-vdW-DF2 force constants of an adsorbate by finite differences in our DFT code, 4 runs (119 atoms): 823 to 2,429 s each on 16 vCPUs (AMD EPYC, Intel Xeon)."]}